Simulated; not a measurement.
{"formula": "PtI3", "space_group": "C2/c", "property": "effective masses", "method": {"name": "r²SCAN+rVV10 without spin–orbit coupling or phonons, as the bare bands' conductivity masses, averaged over each edge's carriers at 300 K", "program": "The DFT code and BoltzTraP2 26.3.1"}, "notes": ["A carrier's mass is the harmonic mean over directions.", "The distance to the next band is the least at one k-point, among the states within 0.1 eV of the edge.", "Spin–orbit coupling on its heavy atoms can change the masses markedly.", "Coordinates of k are in the reciprocal axes of the conventional cell."], "caution": "Some of these results are doubtful; see the notes after them.", "structure": {"cell": {"a": 6.737, "b": 12.034, "c": 13.333, "beta": 100.94}, "sites": [["Pt", "4c", 0.25, 0.25, 0], ["Pt", "4e", 0, 0.595, 0.25], ["I", "8f", 0.1075, 0.246, 0.6208], ["I", "8f", 0.1314, 0.4348, 0.1382], ["I", "8f", 0.1443, 0.0992, 0.1229]], "relaxed_in": "r²SCAN+rVV10", "starting_structure": "a calculated one from the Materials Project"}, "values": {"electron_mass_mₑ": 0.41, "electron_masses_by_direction_mₑ": {"at 13° from [101]": 0.32, "along b": 0.35, "at 24° from [10−1]": 0.75}, "electron_density_of_states_mass_mₑ": 0.41, "effective_density_of_conduction_states_at_300_K_per_cm3": 6.5e+18, "conduction_bottom_at": "zone-boundary point k = (0, 1, 0)", "distance_to_the_next_conduction_band_eV": 0.44, "hole_mass_mₑ": 2.4, "hole_masses_by_direction_mₑ": {"at 4° from c": 1.6, "along b": 2.6, "at 4° from the normal to the bc plane": 4.9}, "hole_density_of_states_mass_mₑ": 3.6, "effective_density_of_valence_states_at_300_K_per_cm3": 1.7e+20, "valence_top_at": "zone-boundary point k = (0, 1, 0)", "distance_to_the_next_valence_band_eV": 0.01}, "ground_state": {"method": "r²SCAN+rVV10", "program": "dft", "energy_above_hull_meV_per_atom": 0, "magnetic_order": "none"}, "notes_on_the_results": {"notes": ["The gap of these bands, 0.46 eV, is well under HSE06's with spin–orbit coupling, 0.82, so their edges may be other states than the real ones, or have other shapes.", "The remaining notes are on the crystal's structure and ground state.", "The ground state's band edges weren't searched for again with spin–orbit coupling, so its gap with that may be too wide.", "In r²SCAN+rVV10, a gap as narrow as this crystal's is often half the real one, or less."], "on_the_method": {"known_error": "These bands' gap is far from HSE06's, which our tests don't cover, and a light band's mass can then be off by a factor of two or more."}}, "run_times": {"this_property": ["r²SCAN+rVV10 single point with band energies, 6 runs (16 atoms, 50 k-points): from 17 s (bands at 34 k-points) to 56 s (bands at 320 k-points) on 16 vCPUs (AMD EPYC), summing to 3.5 min.", "BoltzTraP2, band interpolation and Boltzmann transport (16 atoms, 7 bands, 578 irreducible k-points): 21 s on 4 vCPUs (AMD EPYC).", "Together these used 58 vCPU-minutes."]}}